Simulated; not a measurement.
{"formula": "BaMnSe3", "space_group": "C2/c", "property": "magnetic ground state among collinear orders", "method": {"name": "r²SCAN+rVV10", "program": "dft", "known_error": "On insulators without a U in our tests, it told rightly whether a magnet has a net moment or is an antiferromagnet in 124 of 135, missed measured ordered moments by 0.4 μB on average, and gave an order to 9 of 22 that really have none. Its competing phases and elements may have used any of our builds. Put on one zero, their energies agreed within 0.13 meV per atom in nine of ten, but about one magnetic run in fifty ended in another state."}, "notes": ["The moments are spins alone, and a site's is that within a sphere whose radius is about 0.4 of its atom's shortest bond."], "caution": "Some of these results are doubtful; see the notes after them.", "structure": {"cell": {"a": 6.94, "b": 11.936, "c": 6.115, "beta": 97.02}, "sites": [["Ba", "4e", 0, 0.3296, 0.25], ["Mn", "4a", 0, 0, 0], ["Se", "4e", 0, 0.8345, 0.25], ["Se", "8f", 0.2476, 0.0797, 0.2839]], "relaxed_in": "r²SCAN+rVV10", "starting_structure": "a calculated one from the Open Quantum Materials Database"}, "values": {"magnetic_order": "antiferromagnetic", "kind_of_order_is_decided_in_this_method": true, "net_moment_μB_per_formula_unit": 0.0, "site_moments_μB": {"Mn": [3.17, -3.17]}, "list_of_orders": [{"order": "the ground state's order (spins opposed in all of the Mn–Mn pairs at 3.06 Å, all at 6.91 Å and none at 6.93 Å)", "energy_meV_per_magnetic_atom": -27}, {"order": "spins opposed in all of the Mn–Mn pairs at 3.06 Å, half at 6.91 Å and all at 6.93 Å", "energy_meV_per_magnetic_atom": -21}, {"order": "spins opposed in half of the Mn–Mn pairs at 3.06 Å, all at 6.91 Å and none at 6.93 Å", "energy_meV_per_magnetic_atom": -14.7}, {"order": "spins opposed in half of the Mn–Mn pairs at 3.06 Å, half at 6.91 Å and all at 6.93 Å", "energy_meV_per_magnetic_atom": -11.0}, {"order": "parallel spins", "energy_meV_per_magnetic_atom": 0}]}, "ground_state": {"method": "r²SCAN+rVV10", "program": "dft", "energy_above_hull_meV_per_atom": 26}, "notes_on_the_results": {"notes": ["By their coarse meshes of k-points, the list's energies can be several meV off.", "Spins are opposed in all of the Mn–Mn pairs at 3.06 Å. The spins form alternating (011) layers, 2.7 Å apart.", "This is the lowest state found from nine collinear starts. The list's distances and energies, per Mn, are from rougher runs with fewer k-points, on the structure relaxed from parallel spins. With the two compared states relaxed and with the full k-points, this state lies 27 meV per Mn below parallel spins. The list leaves out further states, from −10.0 up.", "Calculated moments can open a gap as narrow as this crystal's in one that is really a metal, as r²SCAN's do in TaSe₂, though a real gap may also be wider."]}}